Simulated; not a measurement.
{"formula": "HfSnO4", "space_group": "Cmmm", "property": "point defect", "of": {"defect": "N on O's site", "site": ["O", "4i", 0, 0.3062, 0]}, "method": {"name": "HSE06 supercell at one k-point, with the atoms held where r²SCAN left them after a search in PBEsol, and corrected for its size", "program": "VASP 6.6.1, with our DFT code for the band gap and the permittivities, and pydefect 0.10.1 for the correction", "known_error": "Only two deep acceptors' levels were checked, which were 0.06 and 0.13 eV deeper than measured."}, "notes": ["Charges from +1 to −1 were calculated, in a supercell of 72 atoms whose images lie 9.6 Å apart. There, at one mean-value k-point, away from Γ, VASP relaxed nine defect structures with PBEsol, and then, with r²SCAN, the best at each charge that the defect held. A relaxation stops, often at its first step in the second functional, once it is predicted to gain under 4 meV more in the first or 8 meV in the second, and that gain is counted. One that runs out of steps may have up to 50 meV left. The size correction (after Kumagai and Oba) uses a static permittivity of 14.2 to 17.7 by axis. Of two sites it is on the one that is lowest at a charge of −1, by 0.16 eV in PBEsol. Its other charges were started only there, and on another site its levels may differ.", "VASP then ran HSE06 on three of the defect's structures and on the perfect cell, with the atoms held. Those are the states that were stable in r²SCAN or might become so, and the hybrid hasn't tested any other charge. The valence-band top is the perfect cell's highest level, moved by r²SCAN's step from its k-point to the true top, and the gap of 4.1 eV is HSE06's by our DFT code. These values leave out spin–orbit coupling, which hardly changes the ground state's gap.", "Only the nearest neighbours are listed, so longer bonds may be left out.", "The remaining notes are on the crystal's structure and ground state.", "The gap in r²SCAN is typically 20 to 30% too narrow, by our tests."], "caution": "Some of these results are doubtful; see the notes after them.", "values": {"host_band_gap_eV": 4.12, "stable_charges": [0, -1], "further_charges_may_be_stable": true, "transition_levels": [{"charges": "0/-1", "above_valence_band_eV": 2.33, "below_conduction_band_eV": 1.78}]}, "structure": {"cell": {"a": 6.779, "b": 6.831, "c": 3.201}, "sites": [["Hf", "2a", 0, 0, 0], ["Sn", "2c", 0.5, 0, 0.5], ["O", "4h", 0.1957, 0, 0.5], ["O", "4i", 0, 0.3062, 0]], "relaxed_in": "r²SCAN", "starting_structure": "a calculated one, made by putting other elements into a structure from the Materials Project or the Crystallography Open Database and relaxing it with the learned potential PET-OMat"}, "ground_state": {"method": "r²SCAN", "program": "our DFT code", "energy_above_hull_meV_per_atom": 26, "magnetic_order": "none"}, "notes_on_the_results": {"notes": ["The study in r²SCAN has these doubts. At a charge of +1, but for the move of the valence-band top to HSE06's, holes are bound hardly more deeply than in the perfect crystal, if at all, and may lie on the host. So that charge isn't counted. Whether a charge more positive than 0 is stable isn't known, since that turns on an energy that this method can't give. The hybrid ran only on its structures, so a level beside a charge of +1 isn't settled here either.", "As the Fermi level rises through the gap, the defect's charge goes from 0 to −1. (0/−1) lies 2.33 eV above the valence-band top and 1.78 eV below the conduction-band bottom. No positive state was found to be stable in the gap (though the crossing (+1/0) lies only 0.47 eV inside the valence band).", "Counting from the valence-band top, the study from r²SCAN's energies, in the same gap, has (+1/0) at 0.08 eV; (0/−1) at 2.34 eV. Not all of that study's levels are settled.", "At a charge of −1, it has 1 Hf at 2.02 Å and 2 Sn at 2.04 Å, where O had 2 Sn at 2.08 Å and 1 Hf at 2.09 Å. At a charge of 0, with one unpaired electron and 80% of the atoms' spin on one N, it has 2 Sn at 2.11 Å and 1 Hf at 2.17 Å, where O had 2 Sn at 2.08 Å and 1 Hf at 2.09 Å.", "At a charge of +1, HSE06 leaves a force of 1.2 eV/Å, net of any in the perfect cell, on an atom of a localised state that misses being stable by 0.47 eV, so that state might gain up to some tenths of an eV by relaxing.", "HSE06 often makes so wide a gap too narrow, by a few tenths of an eV or, in the widest, by over 2 eV, so levels may lie further from one edge or both than is given, and one just inside the true gap may be missed."]}, "run_times": {"this_property": ["Our DFT code, r²SCAN single point (6 atoms, 128 k-points): 15 s on 4 vCPUs (AMD EPYC 7R43).", "Our DFT code, HSE06 single point (6 atoms, 64 k-points): 5 s on 16 vCPUs (AMD EPYC).", "Our DFT code, r²SCAN single point with band energies (6 atoms, 250 k-points, bands at 4 k-points): 7 s on 4 vCPUs (Intel Xeon Platinum 8488C).", "Our DFT code, r²SCAN DFPT Γ-point phonons, permittivity and Born charges with their ground state (6 atoms, 128 k-points, further k-points of its own for the field's response): 26 s on 4 vCPUs (Intel Xeon 6975P-C).", "pydefect, finite-size charge corrections, 11 runs: 2 to 3 s each on 4 vCPUs, summing to 25 s.", "Its runs, timed or not, include those on the perfect crystal, and the semilocal search for the defect's structures."]}}